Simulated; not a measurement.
{"material": "amorphous La₀.₈Si₀.₂O₀.₉₇N₀.₄₂ on Si", "family": "amorphous insulators on silicon, germanium and other cubic channels", "design": {"channel": "Si", "host": "La", "guest": "Si", "share": 0.2, "nitrogen": 0.3}, "what": "one periodic stack of amorphous La₀.₈Si₀.₂O₀.₉₇N₀.₄₂ and Si(001), with two interfaces", "formula": "La37N23O55Si97", "method": "A stack is periodic, with two abrupt interfaces on Si(001), and has no native oxide, interlayer, hydrogen or fixed charge. The insulator has just enough extra anions to take the electrons of the faces' cut bonds. The insulator was melted and quenched between the faces by the learned potential PET-MAD, with every mass set to 25 u, under restraints that keep the channel whole, its back bonds free of anions, the anions apart and the film unpolarised. Then r²SCAN relaxed it for up to about eight steps at one k-point, with the channel's inner planes held, and lined up the two sides by the potentials at their atoms. The insulator's edges are medians over 6 cells of the glass alone, which PET-MAD quenched and r²SCAN relaxed. They are from PBE0 with 1/ε∞ of exact exchange, in one snapshot of PET-MAD's zero-point and 300 K vibrations. The channel's edges are HSE06's at r²SCAN's lattice, with the valence edge raised as spin–orbit coupling raises r²SCAN's. The code is our DFT code, but for the channel's lattice and spin–orbit shift and the glass's ε∞, which are VASP's.", "check_against_measurements": {"summary": "This method failed its check, against internal photoemission from one group on 12 channels and photoemission from seven groups on silicon. Between channels, a change in the insulator's conduction edge over the channel's valence edge was 0.68 eV off (root mean square), where 0.5 was allowed and predicting no change gives 0.70. A change of insulator was 0.69 eV off for electrons, against 0.64, and 0.87 for holes, against 0.92. Without silica, both were about twice as far off as predicting no change. Against internal photoemission, the conduction edges of insulators other than silica lay 0.5 eV too low on silicon, on average, and 0.5 eV too high on germanium. Barriers for holes were 0.7 eV too high on average, and Al₂O₃'s and HfO₂'s on silicon 0.9 to 2.3 eV too high. Nine of the alloy channels weren't compared, SiGe among them. The channel's gap, which the barrier for electrons subtracts, is unchecked, as are the density, the permittivity and the bonds.", "properties": {}}, "caveats": ["The potential feels no long-range field, and it sets where the ions near the interface end up, and so the interface's dipole. Melting eight pairs again in r²SCAN moved their mean barriers by up to 0.7 eV, and the standard errors leave that out.", "A stack has a gap if r²SCAN gives it over 0.3 eV at its one k-point. The others are averaged in, and the mean is unsound if they are the majority.", "By our own rule, a cell is partly crystallised if its cations' strongest Bragg peak is over half a perfect crystal's. Glassy ones have 0.15 to 0.4 of it, and some lie between.", "The hybrid's gaps of these glasses can miss those of real films by about 2 eV either way. Silica's is 9.9 eV against a measured 8.9 (Afanas'ev and Stesmans, 2000)."], "against_photoemission": "This very pair wasn't compared. In the check's AlLaO₃ on Si, the insulator's conduction edge over the channel's valence edge is within 0.1 eV of one group's measured value, and the barrier for holes is 0.36 eV above what follows from that group's gap of the insulator. In the check's LaLuO₃ on Si, the insulator's conduction edge over the channel's valence edge is 0.12 eV below one group's measured value, and the barrier for holes is 0.21 eV above what follows from that group's gap of the insulator. In the check's LaScO₃ on Si, the insulator's conduction edge over the channel's valence edge is 0.18 eV below one group's measured value, and the barrier for holes is within 0.1 eV of what follows from that group's gap of the insulator. Nitrogen moves the valence edge, and this design may miss by another amount.", "this_stack": {"electron_barrier_ev": null, "hole_barrier_ev": null, "r2scan_gap_at_one_k_point_ev": 0.137}, "mean_of_all_stacks": {"electron_barrier_ev": null, "hole_barrier_ev": null, "percent_with_a_gap": 30.0}, "partly_crystallised": false, "strongest_bragg_peak_of_the_cations": 0.193, "mean_atom_of_the_channel_faces": {"bonds_to_insulator_anions": 1.938, "bonds_to_insulator_cations": 0.062, "bonds_along_the_face": 0.0, "share_with_under_four_bonds": 0.062}, "largest_force_left_ev_angstrom": 0.123, "quench_ps": 13.8, "structure_from_learned_potential": {"lattice_angstrom": [[10.88, 0.0, 0.0], [0.0, 10.88, 0.0], [0.0, 0.0, 31.938]], "sites_fractional": [["Si", 0.0205, 0.0138, 0.4341], ["Si", 0.233, 0.2355, 0.4226], ["Si", 0.9818, 0.4694, 0.4244], ["Si", 0.283, 0.7766, 0.4286], ["Si", 0.485, 0.0046, 0.4207], ["Si", 0.7771, 0.2721, 0.4377], ["Si", 0.5262, 0.5181, 0.4228], ["Si", 0.7256, 0.7327, 0.421], ["Si", 0.1192, 0.3694, 0.3799], ["Si", 0.3687, 0.1288, 0.3778], ["Si", 0.1224, 0.87, 0.3879], ["Si", 0.3759, 0.6259, 0.3838], ["Si", 0.6354, 0.3659, 0.3862], ["Si", 0.8722, 0.1238, 0.3898], ["Si", 0.6195, 0.8778, 0.3806], ["Si", 0.8728, 0.6183, 0.3829], ["Si", 0.9934, 0.2416, 0.341], ["Si", 0.2434, 0.9943, 0.3407], ["Si", 0.9997, 0.7483, 0.3424], ["Si", 0.2488, 0.5002, 0.3413], ["Si", 0.5031, 0.2534, 0.3408], ["Si", 0.753, 0.0024, 0.3422], ["Si", 0.498, 0.7487, 0.3395], ["Si", 0.7473, 0.4959, 0.3406], ["Si", 0.125, 0.125, 0.2981], ["Si", 0.375, 0.375, 0.2981], ["Si", 0.125, 0.625, 0.2981], ["Si", 0.375, 0.875, 0.2981], ["Si", 0.625, 0.125, 0.2981], ["Si", 0.875, 0.375, 0.2981], ["Si", 0.625, 0.625, 0.2981], ["Si", 0.875, 0.875, 0.2981], ["Si", 0.0, 0.0, 0.2555], ["Si", 0.25, 0.25, 0.2555], ["Si", 0.0, 0.5, 0.2555], ["Si", 0.25, 0.75, 0.2555], ["Si", 0.5, 0.0, 0.2555], ["Si", 0.75, 0.25, 0.2555], ["Si", 0.5, 0.5, 0.2555], ["Si", 0.75, 0.75, 0.2555], ["Si", 0.125, 0.375, 0.2129], ["Si", 0.375, 0.125, 0.2129], ["Si", 0.125, 0.875, 0.2129], ["Si", 0.375, 0.625, 0.2129], ["Si", 0.625, 0.375, 0.2129], ["Si", 0.875, 0.125, 0.2129], ["Si", 0.625, 0.875, 0.2129], ["Si", 0.875, 0.625, 0.2129], ["Si", 0.0, 0.25, 0.1703], ["Si", 0.25, 0.0, 0.1703], ["Si", 0.0, 0.75, 0.1703], ["Si", 0.25, 0.5, 0.1703], ["Si", 0.5, 0.25, 0.1703], ["Si", 0.75, 0.0, 0.1703], ["Si", 0.5, 0.75, 0.1703], ["Si", 0.75, 0.5, 0.1703], ["Si", 0.125, 0.125, 0.1277], ["Si", 0.375, 0.375, 0.1277], ["Si", 0.125, 0.625, 0.1277], ["Si", 0.375, 0.875, 0.1277], ["Si", 0.625, 0.125, 0.1277], ["Si", 0.875, 0.375, 0.1277], ["Si", 0.625, 0.625, 0.1277], ["Si", 0.875, 0.875, 0.1277], ["Si", 0.0034, 0.9985, 0.0832], ["Si", 0.2491, 0.2517, 0.0835], ["Si", 0.9958, 0.5078, 0.0849], ["Si", 0.2527, 0.7475, 0.0846], ["Si", 0.498, 0.0028, 0.0853], ["Si", 0.7519, 0.2491, 0.0852], ["Si", 0.4954, 0.5039, 0.0841], ["Si", 0.7496, 0.7522, 0.084], ["Si", 0.1257, 0.3879, 0.0431], ["Si", 0.3766, 0.1264, 0.0409], ["Si", 0.1353, 0.8744, 0.0414], ["Si", 0.3731, 0.6263, 0.0378], ["Si", 0.6223, 0.3753, 0.0446], ["Si", 0.8831, 0.1319, 0.0403], ["Si", 0.6211, 0.8772, 0.042], ["Si", 0.8815, 0.6405, 0.0395], ["Si", 0.9801, 0.2976, 0.9997], ["Si", 0.2702, 0.9872, 0.9969], ["Si", 0.0382, 0.7421, 0.9929], ["Si", 0.2218, 0.5218, 0.9948], ["Si", 0.5223, 0.2338, 0.9994], ["Si", 0.7302, 0.0239, 0.0027], ["Si", 0.476, 0.7787, 0.9964], ["Si", 0.7601, 0.4918, 0.0056], ["La", 0.1134, 0.3107, 0.8095], ["O", 0.076, 0.9268, 0.6522], ["O", 0.6387, 0.4827, 0.8778], ["O", 0.2324, 0.1099, 0.7849], ["O", 0.3102, 0.2278, 0.562], ["La", 0.862, 0.5137, 0.7861], ["O", 0.7222, 0.9534, 0.7375], ["La", 0.6276, 0.0684, 0.905], ["O", 0.6296, 0.7115, 0.5845], ["N", 0.5559, 0.0848, 0.4579], ["La", 0.2606, 0.0661, 0.6168], ["La", 0.7973, 0.1582, 0.7407], ["N", 0.48, 0.7675, 0.8108], ["O", 0.6609, 0.8565, 0.8857], ["Si", 0.387, 0.8509, 0.4927], ["N", 0.8853, 0.3784, 0.4521], ["La", 0.8804, 0.0779, 0.6227], ["N", 0.0659, 0.0656, 0.5658], ["O", 0.6863, 0.4697, 0.6323], ["O", 0.1942, 0.3616, 0.6664], ["N", 0.2263, 0.0807, 0.6966], ["O", 0.9045, 0.6109, 0.9077], ["O", 0.3304, 0.9404, 0.5286], ["O", 0.7593, 0.323, 0.8351], ["N", 0.1259, 0.6274, 0.9731], ["O", 0.843, 0.9443, 0.554], ["O", 0.2791, 0.3921, 0.7656], ["La", 0.2936, 0.204, 0.9114], ["La", 0.375, 0.2804, 0.695], ["La", 0.4859, 0.506, 0.9346], ["Si", 0.0845, 0.0076, 0.6951], ["O", 0.6129, 0.0999, 0.5495], ["N", 0.65, 0.3846, 0.5381], ["La", 0.873, 0.7923, 0.7133], ["Si", 0.6098, 0.3772, 0.7451], ["O", 0.8587, 0.2873, 0.6019], ["La", 0.5127, 0.585, 0.6337], ["O", 0.9787, 0.8281, 0.9561], ["O", 0.5199, 0.4523, 0.7118], ["La", 0.7359, 0.8577, 0.8118], ["O", 0.2742, 0.4481, 0.9531], ["La", 0.7219, 0.9981, 0.4904], ["N", 0.7634, 0.6897, 0.7597], ["La", 0.2621, 0.5018, 0.4913], ["O", 0.7391, 0.9031, 0.6368], ["La", 0.1409, 0.5573, 0.898], ["O", 0.8365, 0.6045, 0.5343], ["O", 0.1342, 0.5387, 0.5483], ["La", 0.9991, 0.0593, 0.9401], ["La", 0.5112, 0.2553, 0.5012], ["O", 0.5306, 0.7243, 0.9522], ["La", 0.5446, 0.9134, 0.5805], ["O", 0.3959, 0.5729, 0.5576], ["La", 0.8546, 0.4242, 0.6661], ["Si", 0.6189, 0.3867, 0.8389], ["N", 0.2099, 0.8068, 0.8103], ["La", 0.2958, 0.7971, 0.6825], ["O", 0.5065, 0.2959, 0.8509], ["O", 0.7829, 0.7925, 0.4634], ["O", 0.8966, 0.6369, 0.6595], ["O", 0.7, 0.5343, 0.961], ["La", 0.5576, 0.6556, 0.7445], ["Si", 0.2496, 0.014, 0.7451], ["N", 0.4275, 0.0427, 0.8762], ["O", 0.4791, 0.474, 0.4689], ["La", 0.6, 0.5953, 0.5226], ["La", 0.8559, 0.3846, 0.5348], ["O", 0.5265, 0.8218, 0.5091], ["La", 0.2427, 0.7303, 0.5724], ["O", 0.0178, 0.4125, 0.7524], ["O", 0.0361, 0.8123, 0.551], ["N", 0.6894, 0.082, 0.8256], ["O", 0.1101, 0.1406, 0.8797], ["O", 0.7741, 0.9727, 0.9571], ["La", 0.3746, 0.5157, 0.8164], ["N", 0.358, 0.8779, 0.6147], ["O", 0.1289, 0.123, 0.4362], ["La", 0.6105, 0.2689, 0.6086], ["O", 0.519, 0.7591, 0.681], ["La", 0.1733, 0.5193, 0.7193], ["O", 0.2437, 0.3948, 0.8598], ["N", 0.2866, 0.287, 0.4683], ["N", 0.2791, 0.7327, 0.4817], ["O", 0.0217, 0.2737, 0.9516], ["La", 0.7742, 0.7455, 0.9379], ["La", 0.207, 0.1157, 0.511], ["Si", 0.9896, 0.9563, 0.5396], ["O", 0.4625, 0.1256, 0.6461], ["O", 0.9917, 0.4467, 0.8502], ["N", 0.2044, 0.0576, 0.9567], ["O", 0.9611, 0.0906, 0.6964], ["La", 0.8366, 0.7339, 0.5988], ["O", 0.4853, 0.2833, 0.9528], ["La", 0.973, 0.7089, 0.4903], ["O", 0.9272, 0.1638, 0.8091], ["Si", 0.3485, 0.7955, 0.7819], ["O", 0.3563, 0.6125, 0.8864], ["N", 0.9909, 0.9676, 0.4842], ["Si", 0.8061, 0.1734, 0.8396], ["La", 0.2468, 0.4162, 0.5999], ["O", 0.8347, 0.1634, 0.8899], ["O", 0.2652, 0.6232, 0.6402], ["N", 0.9528, 0.8522, 0.8029], ["La", 0.85, 0.4156, 0.906], ["O", 0.5572, 0.2325, 0.7463], ["N", 0.5906, 0.456, 0.7924], ["La", 0.4712, 0.1086, 0.8081], ["O", 0.6266, 0.6266, 0.4379], ["O", 0.6274, 0.128, 0.9863], ["La", 0.437, 0.8176, 0.8818], ["O", 0.7228, 0.1568, 0.6666], ["Si", 0.0798, 0.7952, 0.7783], ["La", 0.5829, 0.9783, 0.6846], ["O", 0.4355, 0.383, 0.6311], ["N", 0.3267, 0.6711, 0.7478], ["O", 0.862, 0.3894, 0.9887], ["N", 0.76, 0.3782, 0.7319], ["N", 0.1169, 0.9169, 0.7396], ["O", 0.0727, 0.5497, 0.4554], ["N", 0.3797, 0.9311, 0.7508], ["La", 0.0931, 0.9996, 0.8303], ["O", 0.3769, 0.884, 0.9803], ["O", 0.0417, 0.6753, 0.7502], ["N", 0.3807, 0.8998, 0.441]]}, "structure_after_r2scan": {"lattice_angstrom": [[10.88, 0.0, 0.0], [0.0, 10.88, 0.0], [0.0, 0.0, 31.938]], "sites_fractional": [["Si", 0.0202, 0.014, 0.4356], ["Si", 0.2306, 0.236, 0.4253], ["Si", 0.9789, 0.4666, 0.426], ["Si", 0.2702, 0.7715, 0.4262], ["Si", 0.4797, 0.9973, 0.4256], ["Si", 0.7725, 0.2677, 0.4399], ["Si", 0.5252, 0.5175, 0.4239], ["Si", 0.7239, 0.7347, 0.4228], ["Si", 0.1192, 0.3685, 0.3801], ["Si", 0.37, 0.1285, 0.3801], ["Si", 0.1171, 0.8731, 0.3863], ["Si", 0.3738, 0.6234, 0.3834], ["Si", 0.635, 0.3642, 0.3866], ["Si", 0.8703, 0.1228, 0.3899], ["Si", 0.6171, 0.8788, 0.3814], ["Si", 0.8721, 0.6194, 0.3835], ["Si", 0.9925, 0.2404, 0.3417], ["Si", 0.2447, 0.9967, 0.3415], ["Si", 0.9974, 0.7477, 0.342], ["Si", 0.248, 0.4982, 0.341], ["Si", 0.5023, 0.2525, 0.3414], ["Si", 0.7519, 0.0015, 0.3425], ["Si", 0.4973, 0.7483, 0.3402], ["Si", 0.7466, 0.4954, 0.3414], ["Si", 0.125, 0.125, 0.2981], ["Si", 0.375, 0.375, 0.2981], ["Si", 0.125, 0.625, 0.2981], ["Si", 0.375, 0.875, 0.2981], ["Si", 0.625, 0.125, 0.2981], ["Si", 0.875, 0.375, 0.2981], ["Si", 0.625, 0.625, 0.2981], ["Si", 0.875, 0.875, 0.2981], ["Si", 0.0, 0.0, 0.2555], ["Si", 0.25, 0.25, 0.2555], ["Si", 0.0, 0.5, 0.2555], ["Si", 0.25, 0.75, 0.2555], ["Si", 0.5, 0.0, 0.2555], ["Si", 0.75, 0.25, 0.2555], ["Si", 0.5, 0.5, 0.2555], ["Si", 0.75, 0.75, 0.2555], ["Si", 0.125, 0.375, 0.2129], ["Si", 0.375, 0.125, 0.2129], ["Si", 0.125, 0.875, 0.2129], ["Si", 0.375, 0.625, 0.2129], ["Si", 0.625, 0.375, 0.2129], ["Si", 0.875, 0.125, 0.2129], ["Si", 0.625, 0.875, 0.2129], ["Si", 0.875, 0.625, 0.2129], ["Si", 0.0, 0.25, 0.1703], ["Si", 0.25, 0.0, 0.1703], ["Si", 0.0, 0.75, 0.1703], ["Si", 0.25, 0.5, 0.1703], ["Si", 0.5, 0.25, 0.1703], ["Si", 0.75, 0.0, 0.1703], ["Si", 0.5, 0.75, 0.1703], ["Si", 0.75, 0.5, 0.1703], ["Si", 0.125, 0.125, 0.1277], ["Si", 0.375, 0.375, 0.1277], ["Si", 0.125, 0.625, 0.1277], ["Si", 0.375, 0.875, 0.1277], ["Si", 0.625, 0.125, 0.1277], ["Si", 0.875, 0.375, 0.1277], ["Si", 0.625, 0.625, 0.1277], ["Si", 0.875, 0.875, 0.1277], ["Si", 0.004, 0.9979, 0.0839], ["Si", 0.2502, 0.2507, 0.0842], ["Si", 0.9976, 0.5057, 0.0852], ["Si", 0.2524, 0.7476, 0.0853], ["Si", 0.4994, 0.0018, 0.086], ["Si", 0.7519, 0.2489, 0.0857], ["Si", 0.4962, 0.5029, 0.085], ["Si", 0.7511, 0.7505, 0.0845], ["Si", 0.1279, 0.3851, 0.0435], ["Si", 0.3781, 0.1258, 0.0422], ["Si", 0.1349, 0.8742, 0.0423], ["Si", 0.3741, 0.625, 0.0398], ["Si", 0.6218, 0.3745, 0.0453], ["Si", 0.8834, 0.1304, 0.0416], ["Si", 0.6222, 0.8749, 0.0433], ["Si", 0.8836, 0.639, 0.0401], ["Si", 0.98, 0.2947, 0.0012], ["Si", 0.2731, 0.9863, 0.9991], ["Si", 0.0401, 0.7396, 0.9944], ["Si", 0.2258, 0.5209, 0.9966], ["Si", 0.5247, 0.2304, 0.0006], ["Si", 0.7326, 0.0204, 0.0044], ["Si", 0.477, 0.7757, 0.9982], ["Si", 0.7608, 0.4907, 0.007], ["La", 0.1185, 0.3085, 0.8086], ["O", 0.0808, 0.931, 0.6567], ["O", 0.6437, 0.4766, 0.8789], ["O", 0.245, 0.1086, 0.7883], ["O", 0.3227, 0.2172, 0.5624], ["La", 0.8674, 0.5122, 0.7863], ["O", 0.7201, 0.9504, 0.7398], ["La", 0.6348, 0.0623, 0.9055], ["O", 0.622, 0.7263, 0.5834], ["N", 0.544, 0.0658, 0.4665], ["La", 0.2622, 0.0655, 0.6209], ["La", 0.7972, 0.1534, 0.7419], ["N", 0.4877, 0.762, 0.8118], ["O", 0.6658, 0.8495, 0.8864], ["Si", 0.367, 0.8338, 0.4908], ["N", 0.8832, 0.3737, 0.4523], ["La", 0.8919, 0.0674, 0.6257], ["N", 0.0707, 0.0611, 0.5676], ["O", 0.7183, 0.5184, 0.6305], ["O", 0.2028, 0.3523, 0.6656], ["N", 0.2345, 0.0795, 0.7005], ["O", 0.9149, 0.6004, 0.9124], ["O", 0.3206, 0.9244, 0.5282], ["O", 0.7633, 0.3179, 0.8358], ["N", 0.1308, 0.6268, 0.9757], ["O", 0.8428, 0.9525, 0.5556], ["O", 0.2821, 0.3902, 0.765], ["La", 0.3022, 0.1978, 0.9101], ["La", 0.3834, 0.2773, 0.6967], ["La", 0.489, 0.5012, 0.9342], ["Si", 0.0913, 0.0112, 0.6998], ["O", 0.6142, 0.1027, 0.5536], ["N", 0.6478, 0.3825, 0.5415], ["La", 0.8878, 0.7929, 0.7128], ["Si", 0.6161, 0.3761, 0.746], ["O", 0.8549, 0.2841, 0.6048], ["La", 0.5143, 0.5878, 0.632], ["O", 0.981, 0.8251, 0.9576], ["O", 0.5268, 0.4496, 0.7124], ["La", 0.7402, 0.8512, 0.8118], ["O", 0.2806, 0.4467, 0.9557], ["La", 0.7333, 0.0107, 0.4923], ["N", 0.7707, 0.6864, 0.7586], ["La", 0.2587, 0.501, 0.4936], ["O", 0.7812, 0.8787, 0.6481], ["La", 0.1442, 0.5496, 0.8987], ["O", 0.8329, 0.6007, 0.5339], ["O", 0.1317, 0.5289, 0.5518], ["La", 0.0059, 0.0554, 0.9402], ["La", 0.5084, 0.2553, 0.5038], ["O", 0.5305, 0.7199, 0.9544], ["La", 0.5192, 0.9124, 0.5714], ["O", 0.3903, 0.5705, 0.5592], ["La", 0.8656, 0.4257, 0.668], ["Si", 0.624, 0.3841, 0.839], ["N", 0.2193, 0.8006, 0.813], ["La", 0.3005, 0.7975, 0.6854], ["O", 0.5105, 0.2939, 0.85], ["O", 0.7784, 0.7968, 0.4652], ["O", 0.9334, 0.6292, 0.6635], ["O", 0.7016, 0.5323, 0.9623], ["La", 0.5657, 0.6533, 0.7438], ["Si", 0.2572, 0.0122, 0.7486], ["N", 0.4361, 0.0382, 0.878], ["O", 0.4771, 0.4743, 0.4698], ["La", 0.601, 0.5945, 0.5232], ["La", 0.8532, 0.3826, 0.5384], ["O", 0.501, 0.7904, 0.5069], ["La", 0.2301, 0.7242, 0.5775], ["O", 0.022, 0.412, 0.7521], ["O", 0.0292, 0.8089, 0.5527], ["N", 0.6965, 0.0753, 0.8274], ["O", 0.1164, 0.1333, 0.8816], ["O", 0.7778, 0.9679, 0.9593], ["La", 0.3787, 0.5111, 0.8159], ["N", 0.3517, 0.8764, 0.6155], ["O", 0.1286, 0.1223, 0.4371], ["La", 0.6163, 0.2565, 0.6099], ["O", 0.5192, 0.7541, 0.6806], ["La", 0.176, 0.5183, 0.7179], ["O", 0.2478, 0.3884, 0.8605], ["N", 0.2828, 0.2873, 0.4709], ["N", 0.253, 0.727, 0.4786], ["O", 0.0183, 0.2711, 0.9529], ["La", 0.7796, 0.7401, 0.9373], ["La", 0.2098, 0.1098, 0.5133], ["Si", 0.9894, 0.9547, 0.5414], ["O", 0.4669, 0.1197, 0.6477], ["O", 0.9959, 0.4427, 0.8512], ["N", 0.2089, 0.0597, 0.9594], ["O", 0.969, 0.0959, 0.7003], ["La", 0.8284, 0.7096, 0.604], ["O", 0.4877, 0.2777, 0.9539], ["La", 0.9704, 0.7078, 0.4915], ["O", 0.9316, 0.1603, 0.8096], ["Si", 0.3553, 0.7901, 0.7832], ["O", 0.3602, 0.6065, 0.8869], ["N", 0.9919, 0.9687, 0.4859], ["Si", 0.8114, 0.1696, 0.8405], ["La", 0.2578, 0.4086, 0.6002], ["O", 0.8415, 0.162, 0.8908], ["O", 0.2675, 0.6198, 0.6431], ["N", 0.961, 0.84, 0.8092], ["La", 0.854, 0.4072, 0.9066], ["O", 0.5612, 0.2322, 0.7486], ["N", 0.5992, 0.4567, 0.7929], ["La", 0.48, 0.1006, 0.8084], ["O", 0.6278, 0.6248, 0.438], ["O", 0.6297, 0.1244, 0.9886], ["La", 0.4391, 0.812, 0.8814], ["O", 0.7259, 0.1387, 0.6663], ["Si", 0.0878, 0.7898, 0.7823], ["La", 0.5955, 0.9652, 0.6819], ["O", 0.4491, 0.3809, 0.6321], ["N", 0.3331, 0.6666, 0.7488], ["O", 0.861, 0.3854, 0.9917], ["N", 0.7654, 0.3728, 0.7322], ["N", 0.1194, 0.9196, 0.7445], ["O", 0.0665, 0.5431, 0.4581], ["N", 0.3848, 0.9257, 0.753], ["La", 0.094, 0.9987, 0.8306], ["O", 0.378, 0.8819, 0.9836], ["O", 0.0527, 0.6737, 0.7525], ["N", 0.3702, 0.8908, 0.4401]]}, "definitions": "The barrier for holes is the channel's valence edge less the insulator's, and that for electrons is the insulator's conduction edge less the channel's. By our own rule, the glass's valence edge passes over one filled level for every 20 anions, which in oxides usually puts it 0.2 to 0.7 eV under the highest, and with nitrogen can put it further. Its conduction edge passes over up to as many empty levels that are spread over fewer than ten atoms.", "notes_on_the_results": {"why_null": "Most of this design's stacks have no gap, so charge can cross their interfaces and pin the line-up. The mean barriers are left null, as are those of each stack with no gap."}, "run_times": ["r²SCAN and HSE06 on the channel's crystal in our DFT code (8 atoms): 26 s on 16 vCPUs (Intel Xeon).", "melt, quench and vibrations of the glass with PET-MAD, 6 runs (98 atoms): 1,778 to 2,466 s each on 4 vCPUs (AMD EPYC).", "r²SCAN relaxation of the glass in our DFT code, 6 runs (98 atoms): 191 to 949 s each on 16 vCPUs (AMD EPYC, Intel Xeon).", "levels of the glass in our DFT code, once with HSE06 and twice with dielectric-dependent PBE0, 6 runs (98 atoms): 305 to 619 s each on 16 vCPUs (AMD EPYC, Intel Xeon).", "melt and quench of the insulator on the channel with PET-MAD, 10 runs (212 atoms): 501 to 1,401 s each on 16 vCPUs (AMD EPYC, Intel Xeon).", "r²SCAN relaxation of the stack in our DFT code, 10 runs (212 atoms): 204 to 372 s each on 16 vCPUs (AMD EPYC, Intel Xeon)."]}